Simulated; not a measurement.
{"formula": "Ba2ZnN2", "space_group": "I4/mmm", "property": "point defect", "of": {"defect": "interstitial Ba"}, "method": {"name": "HSE06 supercell at one k-point, with the atoms held where r²SCAN left them after a search in PBEsol, and corrected for its size", "program": "VASP 6.6.1, with our DFT code for the band gap and the permittivities, and pydefect 0.10.1 for the correction"}, "notes": ["Charges from +2 to 0 were calculated, in a supercell of 60 atoms whose images lie 11.8 Å apart. There, at one mean-value k-point, away from Γ, VASP relaxed seven defect structures with PBEsol, and then, with r²SCAN, the best at each charge that the defect held. A relaxation stops, often at its first step in the second functional, once it is predicted to gain under 4 meV more in the first or 8 meV in the second, and that gain is counted. One that runs out of steps may have up to 50 meV left. The size correction (after Kumagai and Oba) uses a static permittivity of 23 to 32 by axis.", "Only its likeliest places were calculated, so a lower one may have been missed. Only the nearest neighbours are listed, so longer bonds may be left out.", "A shallow level's depth isn't the hybrid's own, since the model takes its mass and permittivity from the study in r²SCAN."], "caution": "Some of these results are doubtful; see the notes after them.", "values": {"host_band_gap_eV": 1.28, "stable_charges": [2, 1, 0], "further_charges_may_be_stable": true, "transition_levels": [{"charges": "+2/+1", "above_valence_band_eV": 1.23, "below_conduction_band_eV": 0.05, "kind": "shallow donor"}, {"charges": "+1/0", "above_valence_band_eV": 1.26, "below_conduction_band_eV": 0.01, "kind": "shallow donor"}]}, "structure": {"cell": {"a": 4.175, "c": 12.904}, "sites": [["Ba", "4e", 0, 0, 0.3444], ["Zn", "2a", 0, 0, 0], ["N", "4e", 0, 0, 0.1409]], "relaxed_in": "r²SCAN", "starting_structure": "a measured one from the Crystallography Open Database"}, "ground_state": {"method": "r²SCAN", "program": "our DFT code", "energy_above_hull_meV_per_atom": 0, "magnetic_order": "none"}, "notes_on_the_results": {"notes": ["VASP then ran HSE06 on two of the defect's structures and on the perfect cell, with the atoms held. Those are the states that were stable in r²SCAN or might become so, and the hybrid hasn't tested any other charge. The valence-band top is the perfect cell's highest level, moved by r²SCAN's step from its k-point to the true top, and the gap of 1.3 eV is HSE06's by our DFT code.", "As the Fermi level rises through the gap, the defect's charge goes from +2 to +1, then 0. (+2/+1) is shallow: no deeper state of its electron was found, and a hydrogen-like model with a calculated band mass of 0.68 free-electron masses binds it by roughly 0.047 eV. (+1/0) is shallow: no deeper state of its electron was found, and a hydrogen-like model with a calculated band mass of 0.68 free-electron masses binds it by roughly 0.012 eV. No negative state was found to be stable in the gap.", "Counting from the valence-band top, the study from r²SCAN's energies, in the same gap, has (+2/+1) shallow, about 0.047 eV from the conduction-band bottom by a hydrogen-like model; (+1/0) shallow, about 0.012 eV from the conduction-band bottom by a hydrogen-like model.", "At a charge of +2, it has 4 N at 2.60 Å and 4 Ba at 3.10 Å.", "In HSE06 some of the charge is in a band at a charge of +1, so that state is left out.", "No run was made at a negative charge, since the search stops where PBEsol shows no level of the defect's own for more electrons, so such a state isn't ruled out.", "These further numbers aren't settled. A state at a charge of +1 isn't counted, since some of the charge is in a band. If it is counted, then by HSE06's own states, at +2 and +1, (+2/+1) lies 0.12 eV below the conduction-band bottom. The energy of so spread an electron depends on the cell. At its one k-point, the perfect crystal's lowest empty level lies 0.29 eV above the conduction-band bottom, and the electron gains up to 0.10 eV by exchange with itself.", "The remaining notes are on the crystal's structure and ground state.", "At its size, the gap in r²SCAN is typically 20 to 40% too narrow, by our tests, and can be under half the real one."], "on_the_method": {"known_error": "This sort of defect wasn't checked systematically, but donors' levels deeper than 0.1 eV were 0.3 eV from measured ones on average, and anion vacancies' 0.5 eV."}}, "run_times": {"this_property": ["Our DFT code, r²SCAN single point (5 atoms, 100 k-points): 3 s on 4 vCPUs (Intel Xeon 6975P-C).", "Our DFT code, HSE06 single point with band energies (5 atoms, 147 k-points, bands at 1 k-point): 31 s on 16 vCPUs (AMD EPYC).", "Our DFT code, r²SCAN single point with band energies (5 atoms, 147 k-points, bands at 4 k-points): 6 s on 4 vCPUs (AMD EPYC).", "Our DFT code, r²SCAN DFPT Γ-point phonons, permittivity and Born charges with their ground state (5 atoms, 400 k-points, further k-points of its own for the field's response): 21 s on 16 vCPUs (AMD EPYC).", "pydefect, finite-size charge corrections, 9 runs: 3 s each on 4 vCPUs (AMD EPYC), summing to 27 s.", "Its runs, timed or not, include those on the perfect crystal, and the semilocal search for the defect's structures."]}}